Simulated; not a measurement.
{"fragment": "Hf(CH3O)(MeCp)2(CH3)(NH3)", "formula": "HfC14H23NO", "abbreviations": {"MeCp": "methylcyclopentadienyl, C6H7"}, "face": "HfN(100)", "about": "Part of a network of reactions for the thermal atomic layer deposition of HfN on itself. The slab was cut from the crystal at rev-vdW-DF2's lattice (a = 4.529 Å), and is 6.9 Å thick, with its lowest 50% of atoms held and Hf and N outermost. In rev-vdW-DF2 it had the lowest surface energy of 6 endings with the film's own formula, of 6 low-index faces that aren't polar, each in its smallest cell. In rev-vdW-DF2's tests of this slab with Cl, CO and an adatom, a finer k-mesh than the energies' moved an energy of adsorption by up to 0.02 eV (1.1%), a wider cell (where the site was the same) by 0.01 eV (0.6%), and more held layers by 0.07 eV (3.0%), where the percentages are of those energies' mean size. Its low work function can bring the program's warning of density in the vacuum, but 7.5 Å more vacuum moved the energies of NH₃, NH₂ and Br by at most 0.001 eV (0.1% of their binding). Vibrations are taken on a rigid slab, so by the reduced mass the stretch of a bond to one of its N, other than H's, can be a quarter or more too low.", "method": "Plane-wave PAW DFT. rev-vdW-DF2 made the structures and vibrations, from starts that learned potentials proposed, and r²SCAN+rVV10, optB88-vdW and RPBE are single points on those structures. optB88-vdW is close kin to rev-vdW-DF2, so their agreement shows little, and RPBE has no dispersion, so it binds large fragments too weakly. A star marks what is adsorbed. Each fragment is alone in its cell on a clean face, where a film that grows is crowded and rough. Energies are electronic, with no zero-point energy unless they say so. The slab is Hf60N60, with its lowest 60 atoms held, in a cell of 1.54 nm² by 27.5 Å, with a dipole correction. Its k-mesh is 2×2 shifted for structures and 3×3 shifted for energies, which are extrapolated from a Gaussian smearing of 0.2 eV. Each energy had a search for lower electronic states. rev-vdW-DF2's also tested for a magnet, and the other methods have spin only where it found one. Free molecules and solids were relaxed in rev-vdW-DF2 too, in cells and meshes of their own, and each method has one cutoff for them and the slab. Atoms count as bonded within 1.22 times the sum of their covalent radii plus 0.1 Å, and hollows of different stacking aren't told apart. Wavenumbers are with the slab held still, so by the reduced mass the stretch of a bond to one of its atoms is too low, by up to about half where that atom is much the lighter.", "search": "The learned potential PET-MAD relaxed 112 starts, which were made by docking it at random sites. It then tried 96 changes to the lowest. Another learned potential relaxed 144 more starts. DFT relaxed 5 of the proposed structures. Its state came from none of those searches' starts, but from a second search or a saddle's descent.", "known_errors": ["Against 9 binding energies of H, O and small molecules on Ru, Rh and Ir, derived from measurements, the mean absolute error was 0.33 eV (29% of the mean size) in rev-vdW-DF2, 0.49 (43%) in r²SCAN+rVV10, 0.33 (29%) in optB88-vdW and 0.29 (25%) in RPBE. In rev-vdW-DF2, all of them were too strong. RPBE's error is mostly that of NH₃ and two alkanes, which it binds too weakly or not at all. In rev-vdW-DF2, 7 differences between them of over 0.2 eV (0.61 on average) were 25% off, and 100% had the right sign. So rev-vdW-DF2 missed our pass mark (0.2 eV and 25%, with differences under 50% off and 85% right in sign). Trends between faces are barely tested. No measured case had a halogen, a precursor or a large ligand, or was on Mo or a compound.", "In all 26 whole reactions that were checked against tabulated enthalpies (of metal halides, carbonyls and RuO₄), all four methods put the way from the gaseous precursor to the film too far uphill, by a mean 1.6 to 1.9 eV a molecule (47% to 57% of the mean size). Their spread doesn't show this error, and how it's shared among the steps is unknown.", "A random 75 early fragments were searched again, about three times as hard and from another seed. In rev-vdW-DF2 that found a state over 0.1 eV lower (3% of a mean formation energy) in 6 of them, by at most 0.8 eV. The larger ones among them had had about 50 to 65 starts on PET-MAD, where later ones have 112."], "first_starts_that_became_something_else_on_PET-MAD": {"Hf(MeCp)2(CH3)(NH3)* + CH3O*": 26, "Hf(CH3O)(MeCp)2(CH3)* + NH3*": 15, "Hf(CH3O)(MeCp)2(NH3)* + CH3*": 7, "Hf(CH3O)(MeCp)(CH3)(NH3)* + (MeCp)*": 2, "others": 2}, "formation_energy_eV": {"reaction": "Hf(solid) + 14 CH4(g) + H2O(g) + NH3(g) → Hf(CH3O)(MeCp)2(CH3)(NH3)* + 19 H2(g)", "rev-vdW-DF2": 8.21, "r²SCAN+rVV10": 8.84, "optB88-vdW": 7.56, "RPBE": 14.28, "range": "6.72 eV, 69% of their mean size (1.28 eV without RPBE)", "signs": "agree"}, "in_rev-vdW-DF2": {"bonded": "Hf to 4 Hf and 1 N; C to 1 Hf (×5); H to 1 Hf; O to 1 Hf", "bonds_to_the_slab_Å": {"Hf1–N(s)": [2.21], "Hf1–Hf(s)": [3.06, 3.08, 3.26, 3.3], "C2–Hf(s)": [2.53], "H5–Hf(s)": [2.28], "C15–Hf(s)": [2.75], "C17–Hf(s)": [2.43], "C26–Hf(s)": [2.35], "C28–Hf(s)": [2.73], "O36–Hf(s)": [2.19]}, "own_bonds_Å": {"Hf1–C2": 2.36, "C6–C10": 1.5, "C10–C11": 1.41, "C11–C13": 1.42, "C13–C15": 1.41, "Hf1–C17": 2.65, "C10–C17": 1.48, "C15–C17": 1.49, "Hf1–H18": 2.17, "C17–H18": 1.15, "C19–C23": 1.5, "C23–C24": 1.42, "Hf1–C26": 2.54, "C24–C26": 1.49, "Hf1–H27": 2.09, "C26–H27": 1.18, "C26–C28": 1.49, "C23–C30": 1.41, "C28–C30": 1.42, "Hf1–O36": 2.15, "C32–O36": 1.42, "Hf1–N37": 2.47}, "bader_charge_e": -1.73, "bader_charges_e": {"Hf1": 1.86, "C2": -0.57, "C6": 0.02, "C10": -0.11, "C11": -0.12, "C13": -0.12, "C15": -0.2, "C17": -0.4, "C19": 0.03, "C23": -0.07, "C24": -0.19, "C26": -0.45, "C28": -0.22, "C30": -0.13, "C32": 0.51, "O36": -1.22, "N37": -1.07}, "work_function_eV": {"clean": 2.87, "with_it": 2.23}, "d_band_centre_of_the_bonded_atoms_when_clean_eV": 1.44, "largest_move_of_a_slab_atom_Å": 0.22, "wavenumbers_cm-1": "62 67 71 83 94 97 98 113 119 126 134 138 141 145 147 160 175 183 188 191 210 224 230 242 264 270 272 287 314 319 329 351 353 372 382 505 512 525 561 569 574 585 602 606 621 628 644 696 713 731 782 797 821 848 874 887 913 928 942 979 1001 1008 1013 1023 1027 1049 1073 1099 1102 1122 1148 1161 1175 1177 1206 1212 1226 1240 1332 1342 1346 1352 1364 1366 1375 1402 1407 1413 1416 1420 1428 1439 1448 1453 1457 1594 1604 2101 2358 2788 2839 2864 2885 2900 2919 2934 2936 2946 2952 2975 3045 3069 3071 3075 3086 3100 3117 3297 3396 3443", "poses_and_their_eV_above_it_on_the_structures_mesh": [["Hf to 4 Hf and 1 N; C to 1 Hf (×5); H to 1 Hf; O to 1 Hf", 0.0], ["Hf to 2 Hf; H to 1 Hf; C to 1 Hf (×2); O to 1 Hf", 1.48], ["C to 1 Hf (×3); H to 1 Hf; O to 1 Hf", 1.59], ["C to 1 Hf (×3); H to 1 Hf; O to 1 Hf", 1.86], ["O to 1 Hf", 1.91]], "structure_Å": "Hf1 0.00 0.00 2.18; C2 1.22 1.99 2.51; H3 0.53 2.63 3.10; H4 1.91 1.50 3.22; H5 1.90 2.74 2.04; C6 -3.65 -1.14 3.12; H7 -3.22 -0.78 4.08; H8 -3.64 -0.28 2.43; H9 -4.68 -1.43 3.33; C10 -2.85 -2.30 2.62; C11 -3.26 -3.65 2.69; H12 -4.28 -3.97 2.91; C13 -2.14 -4.50 2.57; H14 -2.13 -5.58 2.69; C15 -0.99 -3.69 2.36; H16 0.03 -4.04 2.51; C17 -1.38 -2.25 2.41; H18 -0.85 -1.68 3.25; C19 5.91 -1.50 3.22; H20 6.56 -2.36 2.99; H21 5.92 -1.35 4.31; H22 6.39 -0.61 2.77; C23 4.51 -1.71 2.73; C24 3.56 -0.69 2.47; H25 3.74 0.37 2.67; C26 2.19 -1.27 2.35; H27 1.49 -0.98 3.25; C28 2.48 -2.74 2.34; H29 1.71 -3.48 2.55; C30 3.85 -2.96 2.63; H31 4.31 -3.93 2.84; C32 -2.33 2.15 3.06; H33 -3.12 2.74 2.57; H34 -1.55 2.84 3.44; H35 -2.80 1.63 3.92; O36 -1.78 1.21 2.15; N37 -0.27 0.36 4.60; H38 0.19 1.24 4.88; H39 -1.26 0.45 4.87; H40 0.12 -0.38 5.18; Hf(s) -2.06 1.36 -0.02; Hf(s) 1.13 2.13 -0.02; Hf(s) -1.25 -1.82 0.02; Hf(s) 1.92 -1.03 0.03; N(s) -0.07 0.17 -0.02; Hf(s) -0.50 -4.86 -0.08; Hf(s) 2.67 -4.06 -0.05"}, "run_times": ["a search for a fragment's poses with the learned potential PET-MAD (160 atoms): 2,504 s on 16 vCPUs (Intel Xeon).", "relaxations with a learned potential, and not DFT (160 atoms): 62 s on one shared H100.", "rev-vdW-DF2 relaxation of a slab, 6 runs (120 to 160 atoms): 125 to 3,679 s each on 16 vCPUs (AMD EPYC, Intel Xeon).", "a run of the DFT code that needed more memory, 2 runs (120 to 160 atoms): 345 to 608 s each on 16 vCPUs (AMD EPYC, Intel Xeon).", "rev-vdW-DF2 single point on a slab, with a search for lower electronic states, 2 runs (120 to 160 atoms): 629 to 1,102 s each on 32 vCPUs (AMD EPYC, Intel Xeon).", "r²SCAN+rVV10 single point on a slab, with a search for lower electronic states, 2 runs (120 to 160 atoms): 990 to 994 s each on 16 vCPUs (Intel Xeon).", "optB88-vdW single point on a slab, with a search for lower electronic states, 2 runs (120 to 160 atoms): 323 to 367 s each on 16 vCPUs (Intel Xeon).", "RPBE single point on a slab, with a search for lower electronic states, 2 runs (120 to 160 atoms): 180 to 226 s each on 16 vCPUs (AMD EPYC, Intel Xeon).", "rev-vdW-DF2 single point on a slab, with a search for lower electronic states (120 atoms): 122 s on 16 vCPUs (AMD EPYC).", "rev-vdW-DF2 force constants of an adsorbate by finite differences in the DFT code, 7 runs (160 atoms): 1,604 to 4,026 s each on 16 vCPUs (AMD EPYC, Intel Xeon)."]}